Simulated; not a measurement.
{"formula": "K2NdP2S7", "space_group": "P2_1/c", "property": "surface energy and band edges", "of": {"face": "(1 0 -3)", "termination": "half a plane of S, with half a plane of K4S8 at 0.25 Å, half a plane of S at 0.61 Å and P at 0.73 Å beneath it as cut"}, "method": {"name": "r²SCAN+rVV10 on a slab, with HSE06 for the band edges that are marked so", "program": "our DFT code", "known_error": "In our tests on ten faces, ionisation energies were on average 0.4 eV off in HSE06 and 0.8 in r²SCAN, and up to 1.1 and 1.7 too low (MgO), and seven faces' affinities 0.3 and 0.4 eV off on average, and up to 0.9 and 1.2; the surface energy is untested."}, "notes": ["The band edges are the crystal's own, and leave out the face's states in the gap.", "The cut isn't flat, but goes round some atoms.", "The cut breaks 12.4 K–S (3.21 to 3.70 Å) and 2.1 Nd–S (2.88 to 2.99 Å) bonds per nm², for the two new faces together.", "The band edges leave out the 4f levels of Nd, which may really lie in the gap and set the ionisation energy or the affinity.", "The slab is bare and stoichiometric. A learned potential (PET-OMat) chose its cut and starting positions, from which r²SCAN+rVV10 relaxed it, with its middle held. A reconstruction may have been missed.", "The remaining notes are on the crystal's structure and ground state.", "Nd is calculated as trivalent, with its 4f electrons held in the core, so their moment and levels are left out. Its PAW file is pslibrary's, regenerated with an added f projector that was set by agreement with VASP.", "The gap in r²SCAN+rVV10 is usually too narrow, but the 4f levels that are left out, above all Pr's and Tb's, can really lie inside a wide gap, and make the real one narrower still."], "caution": "The crystal's structure or ground state is in some doubt; see the notes after the results.", "values": {"surface_energy_J_per_m2": 0.28, "ionisation_energy_eV": 5.73, "electron_affinity_eV": 3.14, "ionisation_energy_hse06_eV": 6.15, "electron_affinity_hse06_eV": 2.84, "gap_at_face_eV": 2.44, "filled_surface_states_above_valence_top_eV": 0.15, "tensile_surface_stress_averaged_over_directions_N_per_m": 0.2, "outer_atoms_move_out_from_slab_middle_A": {"S": 0.11}}, "structure": {"cell": {"a": 8.94, "b": 6.816, "c": 20.722, "beta": 107.63}, "sites": [["K", "4e", 0.1599, 0.0277, 0.3092], ["K", "4e", 0.2497, 0.5068, 0.4918], ["Nd", "4e", 0.339, 0.0295, 0.6506], ["P", "4e", 0.0411, 0.0081, 0.455], ["P", "4e", 0.4283, 0.5137, 0.3315], ["S", "4e", 0.041, 0.2396, 0.5991], ["S", "4e", 0.0688, 0.7439, 0.0986], ["S", "4e", 0.2111, 0.0112, 0.7622], ["S", "4e", 0.2745, 0.0302, 0.4936], ["S", "4e", 0.4131, 0.072, 0.2204], ["S", "4e", 0.4345, 0.7446, 0.394], ["S", "4e", 0.4803, 0.2273, 0.8918]], "relaxed_in": "r²SCAN+rVV10", "starting_structure": "a measured one from the Crystallography Open Database", "slab": {"atoms": 144, "thickness_A": 18.6, "surface_cell": {"a": 6.82, "b": 28.5, "gamma": 90.0}}}, "ground_state": {"method": "r²SCAN+rVV10", "program": "our DFT code", "energy_above_hull_meV_per_atom": 0, "magnetic_order_without_4f_moments": "none"}, "notes_on_the_results": {"notes": ["Another cut of this face gives 0.35 J/m².", "The remaining notes are on the crystal's structure and ground state.", "Learned potentials relaxed some other structures of this formula and put them higher, and DFT didn't calculate them, so one may still be lower."]}, "run_times": {"this_property": ["The learned potential PET-OMat, first guess at the structure, which DFT may not use (48 atoms): 11 s on 4 vCPUs (AMD EPYC).", "The learned potential PET-OMat, screening and relaxations of candidate slabs, 4 runs: from 2.1 min (at most 128 atoms, 1 face) to 14 min (at most 128 atoms, 12 faces) on 16 vCPUs, summing to 23 min.", "Our DFT code, r²SCAN+rVV10 relaxation in a fixed cell, 12 runs (cell with vacuum): from 45 s (48 atoms, 6 k-points, 8 steps) to 14 min (144 atoms, 12 k-points, 8 steps) on 16 vCPUs (Intel Xeon), summing to 40 min.", "Our DFT code, r²SCAN+rVV10 single point, 20 runs: from 11 s (48 atoms, 18 k-points) to 6.4 min (144 atoms, 16 k-points, cell with vacuum) on 16 vCPUs, summing to 23 min.", "Our DFT code, r²SCAN+rVV10 single point with band energies, 5 runs: from 8 s (48 atoms, 9 k-points, bands at 1 k-point) to 6.1 min (144 atoms, 3 k-points, bands at 10 k-points, cell with vacuum) on 16 vCPUs (Intel Xeon), summing to 13 min.", "Our DFT code, HSE06 single point with band energies (48 atoms, 4 k-points, bands at 2 k-points): 3.9 min on 32 vCPUs (Intel Xeon).", "Our DFT code, HSE06 single point, 3 runs (96 atoms, cell with vacuum): from 1.7 h (2 k-points) to 3.4 h (3 k-points) on 32 vCPUs (Intel Xeon), summing to 7.1 h.", "Our DFT code, HSE06 single point, 2 runs (48 atoms, cell with vacuum): 21 min (4 k-points) and 28 min (9 k-points) on 16 vCPUs (Intel Xeon).", "Together these used 268 vCPU-hours.", "These runs were for 5 cuts of its faces together."]}}